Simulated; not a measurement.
{"formula": "Ba4Cu6F19", "space_group": "I23", "property": "a calculation that gave no result", "of": {"calculation": "magnetocrystalline anisotropy", "settings": {"functional": "r2SCAN", "self-consistent": false}}, "method": {"name": "magnetocrystalline anisotropy, for the crystal as relaxed in r²SCAN+U (U = 3 eV on Cu)", "program": "dft"}, "notes": ["The remaining notes are on the crystal's structure and ground state.", "r²SCAN+U can choose the wrong magnetic order, or give one to a crystal that really has none."], "caution": "The crystal's structure or ground state is in some doubt; see the notes after the results.", "structure": {"cell": {"a": 9.406}, "sites": [["Ba", "8c", 0.1653, 0.1653, 0.1653], ["Cu", "12e", 0.1621, 0.5, 0], ["F", "2a", 0, 0, 0], ["F", "12d", 0.3394, 0, 0], ["F", "24f", 0.0386, 0.3002, 0.6731]], "relaxed_in": "r²SCAN+U (U = 3 eV on Cu)", "starting_structure": "a calculated one from the Alexandria database"}, "ground_state": {"method": "r²SCAN+U", "program": "dft", "energy_above_hull_meV_per_atom": 25, "magnetic_order": "ferromagnetic"}, "notes_on_the_results": {"notes": ["No orbital moments are given, since the spins' response to spin–orbit coupling could not be solved. By its cubic symmetry the crystal has no anisotropy of second order.", "The remaining notes are on the crystal's structure and ground state.", "The lowest calculated mixture of competing phases rests on the fitted energy of Cu, with which that metal's compounds are usually off by 0.1 eV for each of its atoms, and seldom by over 0.3. Alloys and other metal-rich compounds of Cu are left out in r²SCAN+U, and one of them might lower the mixture.", "The ground state's Fermi level lies about 0.2 eV above a gap of about 2.2 eV, with 1 electron between them for every 29 atoms. A functional without exact exchange, or a high symmetry, can spread out a carrier that the real crystal traps.", "The crystal comes out as a metal with its U, which suits insulators: a U favours moments, and an order of charges or orbitals that would open a gap can be missed."]}, "run_times": {"this_calculation": ["r²SCAN single point with force-theorem magnetic anisotropy, stopped by an error (29 atoms, 5×5×5 k-mesh, spin-polarised): 3.5 min on 16 vCPUs (Intel Xeon)."]}}